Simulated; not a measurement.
{"what": "The passage of one K atom through monolayer h-BN with a four-atom hole (one N and its three neighbours) whose 6 rim atoms are replaced by O.", "series": ["Metals through monolayer h-BN with a four-atom hole (one N and its three neighbours) whose 6 rim atoms are replaced by O (the metal changes)", "K through openings in monolayer h-BN (the opening changes)"], "method": "Plane-wave PAW DFT in our DFT code, with a smooth cutoff about 540 eV, Gaussian smearing of 0.01 eV, a dipole correction and a search for lower electronic states at each minimum and top. Structures, and every value that names no other method, are from r²SCAN+rVV10 on Γ alone, at its own lattice constant. The values of HSE06+rVV10, rev-vdW-DF2, RPBE are single points at those structures, and not their own minima or saddles. HSE06's rVV10 has our DFT code's own fitted damping. RPBE has no dispersion. The periodic cell is neutral, with one guest, and the sheet free-standing, with no substrate, metal film or field. Energies are static, with no zero-point or thermal terms, and with collinear spin and no spin–orbit coupling.", "search": "The learned potential PET-MAD-S 1.6 proposed the structures: it dropped the atom on up to ten spots of each face (or of one, where they're alike) and put it at 16 random places in the sheet, all within 3.1 Å of the defect's middle, and relaxed 1 way through, of which 1 had its minima relaxed in DFT. The minima and tops given here were then relaxed in r²SCAN+rVV10, with every atom free and the cell fixed, the tops by a climbing elastic band. The atom was also dropped into the widest channel in r²SCAN+rVV10 itself. The path is the lowest over all those hops, which may be joined through copies by symmetry. Hops that looked far lower than the highest weren't climbed. No path was tried on which the atom stays behind in place of one of the sheet's, so a lower route may exist.", "lab_check": "The barriers are unchecked, as we found no measured one for a metal's passage through a known opening. Against related measurements, mostly on supported sheets or bulk crystals, r²SCAN+rVV10 missed two of our marks. Taking a top under the free atom's energy plus 0.3 eV as passable, it gave 4 of 5 reported outcomes (3 of them inferred with DFT's help), but not the only one that was blocked, Au at bilayer silica. For K on graphene it gave a binding 46% (0.46 eV) stronger, and a height just over 7% lower, than those on graphite, against marks of 25% and 7%. It met our marks on 6 bond lengths in graphene's holes (1.2% off on average; 4 are EXAFS fits of N-doped carbon powders) and on adatoms' sites and magnetism (5 of 6 right, but not Co's site).", "known_errors": "The search can miss a lower path or minimum. A second one, with other random starts and twice the effort, moved 5 of 58 random cases' barriers by over 0.1 eV: one down by 0.4 eV (53%), and four up by 8 to 14%. Another learned potential led DFT to a barrier over 0.1 eV lower in 2 of 27 (by 4 to 5%), and to such a deeper minimum in 1 of 28 (by 7% of its binding). Cells about twice as large moved 10 barriers by 0.05 eV on average (1.5% of their mean, but 45% of the smallest), and their binding energies by up to 7%, though the cases that depend most on the k-mesh weren't among them. In 4 cases VASP, on the same structures, differed by up to 0.02 eV in the barrier (at most 8%) and up to 0.13 eV in the binding energy (29% of that one).", "definitions": "A minimum counts if the guest has pulled none of the sheet's atoms from its place and lies within 3.9 Å of the defect's axis, or else only where no other was found. A landing is the lowest such one that an atom dropped from that side relaxed into, which can lie within the sheet, or at which the proposed paths stopped at over 0.5 Å from the middle on that side, if the way from there has the same top. A barrier is the path's top over that landing, so it leaves out the energy to get away again afterwards. The binding energy is the free atom's and the empty sheet's, less that of the deepest minimum that counts, which needn't lie on the path. A height is over the sheet's middle plane, as that lies about the atom. The solid metal is bcc K.", "empty_sheet": {"cell": "B33O6N29", "unstrained_lattice_constant_A": 2.499, "faces_are_alike": true, "widest_straight_channel_radius_to_the_nuclei_A": 2.56, "buckling_A": 0.01, "cell_moment_muB": {"r²SCAN+rVV10": 0.0, "HSE06+rVV10": 0.0, "rev-vdW-DF2": 0.0, "RPBE": 0.0}, "highest_filled_and_lowest_empty_level_from_the_upper_vacuum_eV": {"r²SCAN+rVV10": [-6.24, -0.85], "HSE06+rVV10": [-6.8, -1.04]}, "about": "This is the lowest form that was found from starts near the plain cut. One whose atoms have hopped to other sites could be lower.", "largest_move_as_the_opening_relaxed_A": 0.1}, "free_atom_moment_muB": {"r²SCAN+rVV10": 1.0, "HSE06+rVV10": 1.0, "rev-vdW-DF2": 1.0, "RPBE": 1.0}, "outcome": "In r²SCAN+rVV10 the opening holds the atom 0.8 eV more tightly than the perfect sheet does, so getting away costs more than passing.", "energies": {"barrier_from_above_eV": {"r²SCAN+rVV10": 0.17, "HSE06+rVV10": 0.15, "rev-vdW-DF2": 0.19, "RPBE": 0.38}, "binding_energy_eV": {"r²SCAN+rVV10": 1.03, "HSE06+rVV10": 0.97, "rev-vdW-DF2": 1.03, "RPBE": 0.37}, "top_over_the_free_atom_eV": {"r²SCAN+rVV10": -0.86, "HSE06+rVV10": -0.82, "rev-vdW-DF2": -0.84, "RPBE": 0.02}, "deepest_minimum_over_the_solid_metal_eV": {"r²SCAN+rVV10": -0.11}, "top_over_the_solid_metal_eV": {"r²SCAN+rVV10": 0.06}, "deepest_minimum_over_an_adatom_on_the_perfect_sheet_eV": {"r²SCAN+rVV10": -0.83, "HSE06+rVV10": -0.78, "rev-vdW-DF2": -0.81, "RPBE": -0.45}, "top_over_an_adatom_on_the_perfect_sheet_eV": {"r²SCAN+rVV10": -0.66, "HSE06+rVV10": -0.63, "rev-vdW-DF2": -0.63, "RPBE": -0.06}}, "agreement": {"barrier_from_above": "The 4 functionals span 0.23 eV (135% of r²SCAN+rVV10's value), and agree on the sign.", "binding_energy": "The 4 functionals span 0.66 eV (64% of r²SCAN+rVV10's value), and agree on the sign.", "top_over_the_free_atom": "The 4 functionals span 0.88 eV (102% of r²SCAN+rVV10's value), and differ in sign."}, "landing_from_above": {"height_A": 1.07, "nearest_neighbours_A": {"O": [2.76, 2.76, 2.76, 2.76, 2.76, 2.76], "B": [3.15, 3.15, 3.15]}, "guest_hirshfeld_moment_muB": 0.39, "guest_bader_charge_e": 0.6, "largest_move_of_a_sheet_atom_A": 0.08, "cell_moment_muB": {"r²SCAN+rVV10": 1.0, "HSE06+rVV10": 1.0, "rev-vdW-DF2": 0.0, "RPBE": 0.33}, "highest_filled_and_lowest_empty_level_from_the_upper_vacuum_eV": {"r²SCAN+rVV10": [-2.15, -1.73], "HSE06+rVV10": [-2.13, -1.78]}}, "top_of_the_path": {"height_A": -0.0, "nearest_neighbours_A": {"O": [2.57, 2.57, 2.57, 2.57, 2.57, 2.57], "B": [2.97, 2.97, 2.97]}, "guest_hirshfeld_moment_muB": 0.28, "guest_bader_charge_e": 0.76, "largest_move_of_a_sheet_atom_A": 0.05, "cell_moment_muB": {"r²SCAN+rVV10": 1.0, "HSE06+rVV10": 1.0, "rev-vdW-DF2": 0.0, "RPBE": 0.0}, "highest_filled_and_lowest_empty_level_from_the_upper_vacuum_eV": {"r²SCAN+rVV10": [-1.97, -1.56], "HSE06+rVV10": [-1.91, -1.62]}, "energy_of_bending_the_sheet_alone_eV": 0.13}, "path": {"about": "From above to below, in r²SCAN+rVV10. Energies count from the landing from above, and the images' include the smearing's entropy.", "steps": [{"minimum_eV": 0.0, "height_A": 1.07, "nearest_neighbours_A": {"O": [2.76, 2.76, 2.76, 2.76, 2.76, 2.76], "B": [3.15, 3.15, 3.15]}}, {"hop": "climbed", "top_eV": 0.17, "images_height_A": [1.07, 0.67, -0.0, -0.65, -1.07], "images_eV": [0.0, 0.05, 0.17, 0.06, 0.0], "images_cell_moment_muB": [1.0, 1.0, 1.0, 1.0, 1.0]}, {"minimum_eV": 0.0, "height_A": -1.07, "nearest_neighbours_A": {"O": [2.76, 2.76, 2.76, 2.76, 2.76, 2.76], "B": [3.15, 3.15, 3.15]}}], "crosses_this_far_from_the_axis_A": 0.0}, "structures": {"about": "Cartesian positions in Å, from r²SCAN+rVV10, of the guest and of 24 of the sheet's atoms about its way.", "cell": [[14.996, 0.0, 0.0], [-7.498, 12.987, 0.0], [0.0, 0.0, 14.0]], "empty": ["B -2.44 2.88 0.00", "O -1.20 2.26 0.00", "N -2.49 4.33 0.00", "B 1.28 -3.55 0.00", "O 1.35 -2.17 0.00", "O 2.56 -0.09 0.00", "B 0.00 2.93 0.00", "O 1.20 2.26 0.00", "N 0.00 4.36 0.00", "B 2.53 -1.46 0.00", "N 3.78 -2.18 0.00", "B 3.71 0.67 0.00", "N 4.99 -0.01 0.00", "B 2.44 2.88 0.00", "N 3.68 2.13 0.00", "N 2.49 4.33 0.00", "N -3.78 -2.18 0.00", "B -3.71 0.67 0.00", "O -2.56 -0.09 0.00", "N -3.68 2.13 0.00", "B -1.28 -3.55 0.00", "N 0.00 -4.25 0.00", "B -2.53 -1.46 0.00", "O -1.35 -2.17 0.00"], "landing_from_above": ["K 0.00 0.00 1.11", "B -2.44 2.89 0.04", "O -1.19 2.26 0.07", "N -2.49 4.33 -0.01", "B 1.28 -3.56 0.04", "O 1.36 -2.16 0.08", "O 2.56 -0.10 0.08", "B 0.00 2.96 0.02", "O 1.19 2.26 0.07", "N 0.00 4.37 -0.05", "B 2.56 -1.48 0.03", "N 3.79 -2.19 -0.04", "B 3.72 0.67 0.04", "N 4.99 -0.01 0.00", "B 2.44 2.89 0.04", "N 3.68 2.13 0.04", "N 2.49 4.33 -0.01", "N -3.79 -2.19 -0.04", "B -3.72 0.67 0.04", "O -2.55 -0.10 0.08", "N -3.68 2.13 0.04", "B -1.28 -3.56 0.04", "N 0.00 -4.25 0.05", "B -2.56 -1.48 0.03", "O -1.36 -2.16 0.08"], "top_of_the_path": ["K 0.00 0.00 0.00", "B -2.45 2.90 0.00", "O -1.20 2.28 0.00", "N -2.49 4.33 0.00", "B 1.28 -3.57 0.00", "O 1.38 -2.17 0.00", "O 2.57 -0.10 0.00", "B 0.00 2.97 0.00", "O 1.20 2.28 0.00", "N 0.00 4.38 0.00", "B 2.58 -1.49 0.00", "N 3.80 -2.19 0.00", "B 3.73 0.67 0.00", "N 5.00 -0.01 0.00", "B 2.45 2.90 0.00", "N 3.68 2.13 0.00", "N 2.49 4.33 0.00", "N -3.80 -2.19 0.00", "B -3.73 0.67 0.00", "O -2.57 -0.10 0.00", "N -3.68 2.13 0.00", "B -1.28 -3.57 0.00", "N 0.00 -4.25 0.00", "B -2.58 -1.49 0.00", "O -1.38 -2.17 0.00"]}, "run_times": ["relaxation with r²SCAN+rVV10 in our DFT code (2 atoms): 4 s on 8 vCPUs (AMD EPYC).", "starting structures, relaxed by the learned potential PET-MAD-S 1.6 (68 atoms): 58 s on 4 vCPUs (AMD EPYC).", "r²SCAN+rVV10 relaxations in our DFT code, with searches for lower electronic states, 7 runs (68 to 69 atoms): 30 to 114 s each on 16 vCPUs (AMD EPYC).", "a search for resting places and paths, by the learned potential PET-MAD-S 1.6 (69 atoms): 79 s on 8 vCPUs (Intel Xeon).", "r²SCAN+rVV10 climbing elastic band in our DFT code, with a search for lower electronic states at its top (69 atoms): 317 s on 16 vCPUs (AMD EPYC).", "single points in our DFT code, with searches for lower electronic states, by r²SCAN+rVV10, rev-vdW-DF2, RPBE, 4 runs (1 to 69 atoms): 37 to 304 s each on 16 vCPUs (AMD EPYC).", "HSE06+rVV10 single point in our DFT code, started from r²SCAN+rVV10's, with searches for lower electronic states, 3 runs (68 to 69 atoms): 19 to 20 s each on one H100.", "single points in our DFT code, with searches for lower electronic states, by r²SCAN+rVV10 (68 atoms): 26 s on 16 vCPUs (AMD EPYC).", "HSE06+rVV10 single point in our DFT code, started from r²SCAN+rVV10's, with searches for lower electronic states (1 atoms): 16 s on one H200.", "r²SCAN+rVV10 relaxation of the solid metal in our DFT code (1 atoms): 11 s on 8 vCPUs (AMD EPYC)."]}